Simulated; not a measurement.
{"property": "hyperfine couplings of a paramagnetic defect, as ESR and ENDOR would see them", "host": "diamond", "formula": "C", "defect": "Ag on a site of C", "symbol": "Ag_C", "charge": 2, "spin_S": "1/2", "method": "Every coupling is calculated by DFT, and not measured, in the plane-wave PAW program VASP 6.6.1 (a patched build), with the tensors as in Szász, Hornos, Marsman and Gali (Phys. Rev. B 88, 075202). Each is under its method's name: the screened hybrid HSE06; DD-PBE0, an unscreened hybrid with a share of 1/ε∞ = 0.173 of exact exchange (with ε∞ from r²SCAN in our DFT code); the meta-GGA r²SCAN; or the GGA PBEsol. With less exact exchange a trapped carrier tends to spread further. The cell has 216 sites, on r²SCAN's lattice from our DFT code, with the Γ point alone, a cutoff of 400 eV and the PAW files Ag_sv_GW and C. The starting structure and the spin came from an earlier search over sites, shapes and spins, in r²SCAN and HSE06 in our DFT code. HSE06 relaxed it at that spin, aiming at forces under 0.05 eV/Å. Each method was then made self-consistent at that one structure and spin, from HSE06's orbitals. The contact term includes VASP's perturbative term for the core's polarisation at Ag and C, which VASP finds with a GGA's potential in every method. The calculation is scalar-relativistic, with no spin–orbit coupling, and so has no g shift and no orbital term. It has no vibrations either. Nuclear spins, moments and abundances are from EasySpin's table, after Stone (IAEA INDC(NDS)-0658 and 0650).", "lab_check": "For transition-metal guests' own nuclei, the method missed its check against 28 measured couplings: HSE06's median error in a coupling's size was 39%, with 8 within 30%. DD-PBE0's was 39%, r²SCAN's 51% and PBEsol's 48%. Even the 16 d³ and d⁵ ions of V to Fe, which have little orbital moment, were all too small in size in HSE06, by 30 to 57%. The 5 d⁷ and d⁸ ions of Co, Ni and Cu, whose orbital term is left out, were all too large, by 15 to 216%. For nuclei other than transition-metal guests' own, the method passed its check against 73 measured couplings of 45 centres: HSE06's median error in a coupling's size was 7%, with 65 within 30%. DD-PBE0's was 7%, r²SCAN's 10% and PBEsol's 19%. HSE06's median error in 16 measured quadrupole couplings' sizes was 8%, and 58 of 71 centres had the point group of their source's model. Signs weren't checked, and many of the measured values were read from abstracts or from others' tables. Another 8 measured centres have no finished calculation.", "known_error": "In tests in HSE06 on a few centres, the largest coupling of the atom with the most spin changed by up to 7% in a cell twice as large (5 centres, in SiC, AlN, Si₃N₄ and HfO₂), by up to 3% with a higher cutoff and finer grids (9 centres), and by under 1% when relaxed further (10). In the first two of those tests, weaker couplings changed by up to 11% and 6%. All of those were at the Γ point. For five more centres in smaller cells of InGaZnO₄, In₂O₃ and ZnO, three of them at a mean-value point, the higher cutoff and finer grids changed none by over 4%. In narrower gaps the spin reaches further, and the errors are larger: for Se⁺ in Si, in PBEsol, 512 sites on a mesh changed the nearest Si's coupling by about 20%, and a weaker one by over a factor of two. Each PAW file was tested on a few small radicals or free ions, against all-electron X2C in PySCF in the same functional, with the coupling's operator by our own code. Each isotope below has VASP's error in a for the worst test with s-like spin, and for the worst with pure p or d spin, whose a comes from polarisation alone, where there was such a test. Those errors are percentages of the all-electron HSE06 value, and a positive one lies on the side away from zero. With p or d spin, much of r²SCAN's and PBEsol's difference from HSE06 in a is this error in the core's treatment, so b and the atoms' spins compare the functionals more fairly. The field gradients weren't tested in that way. Quadrupole couplings of B, Zn, Ga, Ge and In may be somewhat off. Searching 47 defects again, with three times the random moves, found a state that was over 0.1 eV lower at 5 of their 154 stable charges (3%), all in oxides.", "definitions": "Couplings are for H = S·A·I, with the state's whole spin S, and include the sign of the isotope's magnetic moment. The isotropic part a is the contact term. The axial part b is half of the dipolar principal value of largest size, so an axial tensor has a + 2b along its axis and a − b across it. At g = 2, 28.0 MHz splits a line by 1 mT. Vzz is the electric field gradient's principal value of largest size, and η is |Vxx − Vyy|/|Vzz|. In the methods other than HSE06, b and Vzz are from the principal values whose axes lie nearest to HSE06's. An atom's spin is the net spin, in electrons, of all the space that is nearer to it than to any other atom, so a vacancy's is shared among its neighbours. The parts by angular momentum are those within its PAW sphere, which misses much of a diffuse orbital and can take in some of a neighbour's. Places are in Å from the defect's middle. They and the axes are in the Cartesian frame of the primitive cell below. A small v is a vacancy.", "notes": ["Spin lies in the d shell of Ag. Except in high-spin d⁵ and octahedral d³, the missing orbital term can change its couplings by up to a factor of three, or even their sign.", "A list of an atom's neighbours stops at twelve, so more can lie within its range of lengths."], "structure_in_HSE06": {"in_words": "One Ag lies on a 4-fold site of C, with 12 C at 1.89 to 2.56 Å.", "atoms_as_element_x_y_z_spin": ["Ag 0.00 0.00 0.00 0.13", "C 1.09 -1.09 -1.09 0.47", "C -1.14 1.14 -1.00 0.03", "C 1.00 1.14 1.14 0.03", "C -1.14 -1.00 1.14 0.03"]}, "spin_on_all_atoms_by_element": {"HSE06": {"Ag": 0.13, "C": 0.87}, "DD-PBE0": {"Ag": 0.14, "C": 0.86}, "r²SCAN": {"Ag": 0.13, "C": 0.87}, "PBEsol": {"Ag": 0.14, "C": 0.86}}, "isotopes": {"¹⁰⁷Ag": {"I": "1/2", "γ/2π_MHz/T": -1.731, "natural_abundance_percent": 51.839, "tests_on_radicals": {"with pure d spin": {"all_electron_a_in_HSE06_MHz": 108, "VASP's_error_percent": {"HSE06": 2}}, "with s-like spin": {"all_electron_a_in_HSE06_MHz": -1759, "VASP's_error_percent": {"HSE06": 1, "r²SCAN": 1, "PBEsol": 0}}, "VASP's_error_in_b_in_HSE06_percent": 1}}, "¹³C": {"I": "1/2", "γ/2π_MHz/T": 10.708, "natural_abundance_percent": 1.07, "tests_on_radicals": {"with s-like spin": {"all_electron_a_in_HSE06_MHz": 288, "VASP's_error_percent": {"HSE06": 1, "r²SCAN": 9, "PBEsol": 5}}, "with pure p spin": {"all_electron_a_in_HSE06_MHz": 83.2, "VASP's_error_percent": {"HSE06": 5, "r²SCAN": 40, "PBEsol": 19}}, "VASP's_error_in_b_in_HSE06_percent": 3}}}, "about_the_shells": "No symmetry was imposed on the runs. The approximate point group has those of the crystal's operations that keep the nearby atoms within 0.07 Å (0.2 Å in a flexible network, if its bonds match), and the main spins and their couplings within 15%, in HSE06 or on a mesh if one was run. Spins and tensors are averaged over it, since the supercell and its k-point often have less symmetry than the defect. Where they split like nuclei by more than that, the group found is too low. A shell is the nuclei of one element that lie about as far from the defect's middle and whose principal values match within about 5% of the largest, by symmetry or by chance. Its values are their mean, and its place, neighbours and axis are those of one of them. Only the defect's own atoms, those with the most spin and the most strongly coupled are given, and none that lies nearly as close to the defect's image in the next cell. The values are for one frozen structure, whose spin can be gathered on fewer atoms than ESR finds. A real centre that hops or tunnels between like distortions shows their average, and one on another of the host's sites may differ.", "approximate_point_group": "C3v", "shells": [{"nucleus": "¹⁰⁷Ag", "count": 1, "role": "the defect's own", "place_Å": "0.00 0.00 0.00", "from_the_nearest_atom_with_the_most_spin_Å": 1.89, "neighbours": "12 C at 1.89 to 2.56 Å", "spin_on_each_atom": {"HSE06": 0.134, "DD-PBE0": 0.136, "r²SCAN": 0.134, "PBEsol": 0.14}, "spin_in_its_sphere_in_HSE06": {"s": -0.001, "p": 0.056, "d": 0.052, "f": 0.002}, "isotropic_a_MHz": {"HSE06": 3.54, "DD-PBE0": 1.83, "r²SCAN": 13.2, "PBEsol": -7.8}, "core's_part_of_a_in_HSE06_MHz": 3.91, "axial_b_MHz": {"HSE06": -37.3, "DD-PBE0": -36.4, "r²SCAN": -35.2, "PBEsol": -33.9}, "principal_values_in_HSE06_MHz": [-71.0, 40.8, 40.8], "axis_of_b_in_HSE06": "-0.58 0.58 0.58"}, {"nucleus": "¹³C", "count": 1, "role": "the one with the most spin in HSE06", "place_Å": "1.09 -1.09 -1.09", "neighbours": "3 C at 1.49 Å and 1 Ag at 1.89 Å", "spin_on_each_atom": {"HSE06": 0.473, "DD-PBE0": 0.457, "r²SCAN": 0.468, "PBEsol": 0.399}, "spin_in_its_sphere_in_HSE06": {"s": 0.021, "p": 0.32}, "isotropic_a_MHz": {"HSE06": 74.3, "DD-PBE0": 65.0, "r²SCAN": 106, "PBEsol": 41.7}, "core's_part_of_a_in_HSE06_MHz": -72.1, "axial_b_MHz": {"HSE06": 59.4, "DD-PBE0": 57.7, "r²SCAN": 61.1, "PBEsol": 50.4}, "principal_values_in_HSE06_MHz": [193, 14.9, 14.9], "axis_of_b_in_HSE06": "-0.58 0.58 0.58"}, {"nucleus": "¹³C", "count": 3, "place_Å": "0.85 -2.67 -2.67", "from_the_nearest_atom_with_the_most_spin_Å": 2.25, "neighbours": "4 C at 1.52 to 1.55 Å", "spin_on_each_atom": {"HSE06": 0.041, "DD-PBE0": 0.041, "r²SCAN": 0.041, "PBEsol": 0.04}, "spin_in_its_sphere_in_HSE06": {"s": 0.005, "p": 0.025}, "isotropic_a_MHz": {"HSE06": 35.7, "DD-PBE0": 34.5, "r²SCAN": 38.9, "PBEsol": 31.6}, "core's_part_of_a_in_HSE06_MHz": -4.83, "axial_b_MHz": {"HSE06": 5.38, "DD-PBE0": 5.34, "r²SCAN": 5.46, "PBEsol": 5.11}, "principal_values_in_HSE06_MHz": [46.4, 30.4, 30.1], "axis_of_b_in_HSE06": "-0.45 0.63 0.63"}, {"nucleus": "¹³C", "count": 3, "place_Å": "1.79 -1.79 0.03", "from_the_nearest_atom_with_the_most_spin_Å": 1.49, "neighbours": "4 C at 1.49 to 1.56 Å and 1 Ag at 2.53 Å", "spin_on_each_atom": {"HSE06": 0.003, "DD-PBE0": 0.005, "r²SCAN": 0.0, "PBEsol": 0.011}, "spin_in_its_sphere_in_HSE06": {"s": -0.003, "p": -0.008}, "isotropic_a_MHz": {"HSE06": -20.6, "DD-PBE0": -18.8, "r²SCAN": -19.5, "PBEsol": -13.7}, "core's_part_of_a_in_HSE06_MHz": 1.2, "axial_b_MHz": {"HSE06": 1.67, "DD-PBE0": 1.72, "r²SCAN": 1.69, "PBEsol": 1.86}, "principal_values_in_HSE06_MHz": [-23.3, -21.3, -17.3], "axis_of_b_in_HSE06": "0.64 -0.64 -0.41"}, {"nucleus": "¹³C", "count": 3, "place_Å": "-1.14 1.14 -1.00", "from_the_nearest_atom_with_the_most_spin_Å": 3.16, "neighbours": "3 C at 1.47 to 1.50 Å and 1 Ag at 1.90 Å", "spin_on_each_atom": {"HSE06": 0.033, "DD-PBE0": 0.033, "r²SCAN": 0.036, "PBEsol": 0.035}, "spin_in_its_sphere_in_HSE06": {"s": 0.001, "p": 0.02}, "isotropic_a_MHz": {"HSE06": 3.64, "DD-PBE0": 3.35, "r²SCAN": 7.2, "PBEsol": 2.46}, "core's_part_of_a_in_HSE06_MHz": -4.66, "axial_b_MHz": {"HSE06": 4.48, "DD-PBE0": 4.54, "r²SCAN": 4.92, "PBEsol": 4.56}, "principal_values_in_HSE06_MHz": [12.6, -0.95, -0.73], "axis_of_b_in_HSE06": "-0.69 0.69 -0.23"}, {"nucleus": "¹³C", "count": 3, "place_Å": "-0.05 -3.54 -3.53", "from_the_nearest_atom_with_the_most_spin_Å": 3.64, "neighbours": "4 C at 1.52 to 1.54 Å", "spin_on_each_atom": {"HSE06": 0.011, "DD-PBE0": 0.011, "r²SCAN": 0.012, "PBEsol": 0.011}, "spin_in_its_sphere_in_HSE06": {"s": 0.001, "p": 0.007}, "isotropic_a_MHz": {"HSE06": 8.8, "DD-PBE0": 8.63, "r²SCAN": 10.0, "PBEsol": 8.1}, "core's_part_of_a_in_HSE06_MHz": -1.38, "axial_b_MHz": {"HSE06": 1.73, "DD-PBE0": 1.73, "r²SCAN": 1.83, "PBEsol": 1.7}, "principal_values_in_HSE06_MHz": [12.3, 7.13, 7.01], "axis_of_b_in_HSE06": "0.39 0.65 0.65"}, {"nucleus": "¹³C", "count": 6, "place_Å": "2.64 -0.84 0.93", "from_the_nearest_atom_with_the_most_spin_Å": 2.55, "neighbours": "4 C at 1.53 to 1.56 Å", "spin_on_each_atom": {"HSE06": 0.009, "DD-PBE0": 0.009, "r²SCAN": 0.009, "PBEsol": 0.008}, "spin_in_its_sphere_in_HSE06": {"s": 0.001, "p": 0.006}, "isotropic_a_MHz": {"HSE06": 5.67, "DD-PBE0": 5.37, "r²SCAN": 6.59, "PBEsol": 4.36}, "core's_part_of_a_in_HSE06_MHz": -1.17, "axial_b_MHz": {"HSE06": 1.35, "DD-PBE0": 1.33, "r²SCAN": 1.38, "PBEsol": 1.24}, "principal_values_in_HSE06_MHz": [8.37, 4.57, 4.07], "axis_of_b_in_HSE06": "0.62 0.51 0.61"}, {"nucleus": "¹³C", "count": 3, "place_Å": "-2.76 2.76 -0.85", "from_the_nearest_atom_with_the_most_spin_Å": 5.45, "neighbours": "4 C at 1.52 to 1.54 Å", "spin_on_each_atom": {"HSE06": 0.007, "DD-PBE0": 0.007, "r²SCAN": 0.007, "PBEsol": 0.008}, "spin_in_its_sphere_in_HSE06": {"s": 0.001, "p": 0.004}, "isotropic_a_MHz": {"HSE06": 5.58, "DD-PBE0": 5.61, "r²SCAN": 6.65, "PBEsol": 5.84}, "core's_part_of_a_in_HSE06_MHz": -0.82, "axial_b_MHz": {"HSE06": 0.98, "DD-PBE0": 1.0, "r²SCAN": 1.05, "PBEsol": 1.11}, "principal_values_in_HSE06_MHz": [7.53, 4.68, 4.53], "axis_of_b_in_HSE06": "0.67 -0.67 0.32"}], "agreement_between_methods": {"about": "Each is against HSE06. The overlap is 1 − Σ|s − s′|/Σ(|s| + |s′|) over all atoms, and is 1 where their spins are the same. The counts and the mean are over the shells above that have a principal value of 5 MHz or more in HSE06, and the mean is of the changes' sizes, in the principal value whose axis lies nearest to that of HSE06's largest.", "DD-PBE0": {"overlap_of_the_atoms'_spins": 0.98, "shells_with_the_same_sign_of_a": "8 of 8", "same_strongest_shell": true, "mean_change_in_the_largest_principal_value_percent": 3}, "r²SCAN": {"overlap_of_the_atoms'_spins": 0.98, "shells_with_the_same_sign_of_a": "8 of 8", "same_strongest_shell": true, "mean_change_in_the_largest_principal_value_percent": 16}, "PBEsol": {"overlap_of_the_atoms'_spins": 0.92, "shells_with_the_same_sign_of_a": "7 of 8", "same_strongest_shell": true, "mean_change_in_the_largest_principal_value_percent": 14}}, "host_crystal": {"space_group": "Fd-3m", "primitive_cell_Å": ["0.0000 1.7799 -1.7799", "-1.7799 -1.7799 0.0000", "0.0000 1.7799 1.7799"], "supercell_matrix": [[-3, 0, 3], [-3, 0, -3], [-3, -6, -3]], "nearest_image_Å": 10.7}, "run_times": ["a rough start in PBEsol or PBEsol+U, an HSE06 relaxation, and the couplings in HSE06 and then in the three other methods, in VASP (216 atoms): 3,249 s on 16 vCPUs (Intel Xeon)."]}